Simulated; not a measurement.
{"formula": "PbSnI4", "space_group": "C2/m", "property": "one free layer's structure and bands, and the energy to peel it off the crystal", "method": {"name": "r²SCAN+rVV10, with HSE06 for the gap that is marked so", "program": "dft", "known_error": "In our tests its exfoliation energies lay within the wide scatter of measurements for three crystals and 35% under the one measurement for a fourth, the gaps of 11 monolayers were on average a fifth narrower than tunnelling spectra give on a substrate (which itself narrows them), and the ionisation energies of three dichalcogenides were within 0.15 eV of the usual values on a substrate, so that with the narrow gaps their affinities came out 0.4 to 0.6 eV too large, while wide-gap BN's ionisation energy was 1.5 eV too small. Those tests were all without HSE06."}, "notes": ["Here k is in the reciprocal vectors of the layer's cell.", "The layer's other figures leave out spin–orbit coupling.", "The shortest contact between the crystal's layers is I–I.", "The layer was relaxed with about 14 Å of vacuum between its images, keeping its symmetry, and wasn't tested for distortions or unstable vibrations. Its cell is converged to about 0.3% by its stress, with any steps made between relaxations in fixed cells.", "The space group and the ground state are the bulk crystal's, as are the sizes of the errors in the later notes, though their warnings about the method hold for the layer too.", "The remaining notes are on the crystal's structure and ground state.", "Without spin–orbit coupling, the gap in r²SCAN+rVV10 of a halide of Tl or Pb is typically about 10% too narrow.", "With spin–orbit coupling a gap in r²SCAN+rVV10 is usually too narrow, so it needn't be nearer the real one than the gap without."], "caution": "Some of these results are doubtful; see the notes after them.", "structure": {"free_layer": {"layer_group_in_its_standard_setting": "p2/m11", "cell": {"a": 4.516, "b": 7.825, "gamma": 90.0}, "columns": ["element", "x", "y", "height_Å"], "atoms": [["Pb", 0.0, 0.0, 0.0], ["Sn", 0.5, 0.5, 0.0], ["I", 0.5, 0.1712, -1.886], ["I", 0.0, 0.6624, -1.865], ["I", 0.0, 0.3376, 1.865], ["I", 0.5, 0.8288, 1.886]], "relaxed_in": "r²SCAN+rVV10"}, "bulk_crystal": {"cell": {"a": 16.118, "b": 4.516, "c": 7.825, "beta": 119.05}, "sites": [["Pb", "2a", 0, 0, 0], ["Sn", "2d", 0, 0.5, 0.5], ["I", "4i", 0.1324, 0, 0.4701], ["I", "4i", 0.3667, 0, 0.0378]], "relaxed_in": "r²SCAN+rVV10", "starting_structure": "a calculated one from the Alexandria database"}}, "values": {"exfoliation_energy_meV_per_Å2": 11.7, "exfoliation_energy_meV_per_atom": 69, "layer_band_gap_eV": 2.46, "layer_gap_is_direct": false, "layer_least_direct_gap_eV": 2.87, "layer_valence_top_at": "a point near k = (0.15, 0.5)", "layer_conduction_bottom_at": "Γ", "layer_band_gap_hse06_eV": 2.82, "layer_band_gap_with_spin_orbit_eV": 1.98, "layer_ionisation_energy_eV": 6.14, "layer_electron_affinity_eV": 3.68, "layer_magnetic_order": "none", "layer_thickness_between_outermost_nuclei_Å": 3.77, "layer_strain_when_freed_percent": 0.0, "layer_spacing_in_the_crystal_Å": 7.05, "shortest_contact_between_layers_Å": 4.18}, "ground_state": {"method": "r²SCAN+rVV10", "program": "dft", "energy_above_hull_meV_per_atom": 0, "magnetic_order": "none"}, "notes_on_the_results": {"notes": ["Where the edges lie is less sure than the gap, since other valleys may come close.", "In HSE06, by the DFT code, at the same positions and without spin–orbit coupling, the layer's gap is 2.82 eV, indirect by 0.41 eV. The crystal's gap in HSE06 is 2.55 eV.", "In the DFT code's r²SCAN+rVV10, the layer's gap is 1.98 eV with spin–orbit coupling and 2.46 eV without."]}, "run_times": {"this_property": ["r²SCAN+rVV10 single point, 10 runs (6 atoms): from 9 s to 12 s (both of those: 60 k-points) on 4 vCPUs (Intel Xeon), summing to 1.8 min.", "r²SCAN+rVV10 relaxation in a fixed cell (6 atoms, 15 k-points, cell with vacuum, 4 steps): 17 s on 4 vCPUs (Intel Xeon).", "r²SCAN+rVV10 single point with band energies, 4 runs (6 atoms, 15 k-points, cell with vacuum): from 6 s (bands at 45 k-points) to 12 s (bands at 48 k-points) on 16 vCPUs, summing to 38 s.", "HSE06 single point with band energies (6 atoms, 18 k-points, bands at 5 k-points): 13 s on 32 vCPUs (AMD EPYC).", "HSE06 single point with band energies (6 atoms, 45 k-points, bands at 4 k-points): 9 s on 16 vCPUs (AMD EPYC).", "r²SCAN+rVV10+SOC single point with band energies, 2 runs (6 atoms, 15 k-points, cell with vacuum): 12 s (with a search for the band edges over many further k-points) and 15 s (bands at 14 k-points) on 16 vCPUs.", "Together these used 35 vCPU-minutes."]}}